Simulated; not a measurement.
{"formula": "Y2RuAg", "space_group": "P4/mmm", "property": "Mössbauer parameters", "of": {"nucleus": "99Ru"}, "method": {"name": "r²SCAN", "program": "dft", "known_error": "In our tests its isomer shifts missed 11 measured ones by 0.06 mm/s on average, of a range of 1.9."}, "notes": ["The parameters are for atoms at rest. Velocities are for the γ ray of 89.4 keV. The coupling is eQVzz, for the excited level's tabulated quadrupole moment Q of +231 mb (Stone, IAEA, INDC(NDS)-0833, 2021).", "The isomer shift is against Ru metal, from the density at the nucleus by a straight line that is fitted to the measured shifts of 11 sites. Four of those are complex ions, which we calculated in salts of our own choice. We haven't compared this nucleus's calculated couplings with measured ones."], "structure": {"cell": {"a": 4.933, "c": 3.52}, "sites": [["Y", "2e", 0, 0.5, 0.5], ["Ru", "1a", 0, 0, 0], ["Ag", "1c", 0.5, 0.5, 0]], "relaxed_in": "r²SCAN", "starting_structure": "a calculated one from the Open Quantum Materials Database"}, "values": {"sites": {"Ru": {"isomer_shift_mm_per_s": -0.08, "quadrupole_coupling_mm_per_s": -0.51, "Vzz_1e21_V_per_m2": -6.59, "asymmetry": 0, "Vzz_axis": "along c"}}}, "ground_state": {"method": "r²SCAN", "program": "dft", "energy_above_hull_meV_per_atom": 81, "magnetic_order": "none"}, "notes_on_the_results": {"notes": ["By Löwdin's projections, Ru's d orbitals hold 7.59 electrons, and dxy + dx²−y² − (dxz + dyz)/2 − dz² is +0.01, with z along the axis of Vzz. These counts move charge from anions to cations, so they compare only between sites with like neighbours, and to about 0.03 electron. A positive imbalance makes Vzz more positive, but uneven p orbitals, which aren't counted, often outweigh it.", "The remaining notes are on the crystal's structure and ground state.", "The crystal lies 81 meV per atom above another structure of this formula, one from OQMD in space group P4/mmm too but with its atoms arranged differently."]}, "run_times": {"this_property": ["r²SCAN single point with electric field gradients (4 atoms, 11,264 k-points): 15 s on 16 vCPUs (Intel Xeon).", "r²SCAN single point with electric field gradients (4 atoms, 4,608 k-points): 41 s on 4 vCPUs (Intel Xeon).", "r²SCAN single point (4 atoms, 2,400 k-points): 29 s on 4 vCPUs (Intel Xeon).", "Together these used 8.7 vCPU-minutes."]}}